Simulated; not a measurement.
{"formula": "MoS2", "space_group": "P6_3/mmc", "property": "point defect", "of": {"defect": "interstitial Mo"}, "method": {"name": "r²SCAN+rVV10 supercell at one k-point, searched from several starting structures in PBEsol, corrected for its size, and set against HSE06's band edges", "program": "VASP 6.6.1, with our DFT code for the band edges and the permittivity, and pydefect 0.10.1 for the correction", "known_error": "This sort of defect wasn't checked systematically, but donors' levels deeper than 0.1 eV were 0.4 eV from measured ones on average, and anion vacancies' 0.6 eV; formation energies were 0.5 eV off for Schottky and Frenkel pairs, nearly all in halides, and a like calculation of neutral oxygen vacancies was 0.8 eV off."}, "notes": ["Charges from +4 to −2 were calculated, in a supercell of 54 atoms whose images lie 9.5 Å apart. There, at one mean-value k-point, away from Γ, VASP relaxed 15 defect structures with PBEsol, and then, with r²SCAN+rVV10, the best at each charge that the defect held. A relaxation stops, often at its first step in the second functional, once it is predicted to gain under 4 meV more in the first or 8 meV in the second, and that gain is counted. One that runs out of steps may have up to 50 meV left. The size correction (after Kumagai and Oba) uses a static permittivity of 4.2 to 13.5 by axis.", "Each charge's spin was chosen at a k-point that splits degenerate levels, and in PBEsol unless another came close there, so a higher one may be the true one. Only the nearest neighbours are listed, so longer bonds may be left out.", "The remaining notes are on the crystal's structure and ground state.", "A crystal with this formula and space group has been made, but this one began from another, predicted structure, and needn't have the same arrangement of atoms.", "The gap in r²SCAN+rVV10 is typically 20 to 30% too narrow, by our tests."], "caution": "Some of these results are doubtful; see the notes after them.", "values": {"stable_charges": null, "transition_levels": null, "formation_energy_with_fermi_level_at_valence_band_top_eV": null, "formation_energy_with_fermi_level_in_mid_gap_eV": null}, "structure": {"cell": {"a": 3.171, "c": 13.567}, "sites": [["Mo", "2c", "1/3", "2/3", 0.25], ["S", "4e", 0, 0, 0.1353]], "relaxed_in": "r²SCAN+rVV10", "starting_structure": "a calculated one from the Alexandria database"}, "ground_state": {"method": "r²SCAN+rVV10", "program": "our DFT code", "energy_above_hull_meV_per_atom": 24, "magnetic_order": "none"}, "notes_on_the_results": {"notes": ["The band edges are HSE06's, by our DFT code, 1.7 eV apart. Aligned by the mean electrostatic potential, HSE06's valence-band top lies 0.28 eV below r²SCAN+rVV10's, and its conduction-band bottom 0.12 eV above r²SCAN+rVV10's, whose gap is 1.34 eV with the supercell's settings. Unless it is said below, a deep level stays put while those edges move, so its depth changes by that edge's shift.", "The defect's levels aren't settled, since at a charge of +4, +2, +1, 0, −1 and −2 the whole cell rearranged. Started from the same rearrangement, the perfect supercell falls by 0.21 eV in PBEsol, so at the search's rough settings the crystal itself isn't stable.", "The study goes on without counting those runs of the defect, so none of the numbers below is settled. That leaves no calculated state at a charge of +4, −1 and −2, though one there may be stable. It may lie far lower, so any formation energy below may be far too high, and any charge beyond those that were calculated is a guess. As the Fermi level rises through the gap, the defect's charge goes from +3 to +2, then +1, then 0. (+3/+2) lies 0.92 eV above the valence-band top and 0.83 eV below the conduction-band bottom. (+2/+1) lies 1.16 eV above the valence-band top and 0.59 eV below the conduction-band bottom. (+1/0) lies 1.23 eV above the valence-band top and 0.51 eV below the conduction-band bottom.", "At a charge of +3, with three unpaired electrons and 86% of the atoms' spin on one Mo, it has 6 S at 2.49 to 2.60 Å. At a charge of +2, with two unpaired electrons and 76% of the atoms' spin on one Mo, it has 6 S at 2.39 to 2.68 Å. At a charge of +1, with one unpaired electron and 57% of the atoms' spin on one Mo, it has 6 S at 2.35 to 2.72 Å. At a charge of 0, it has 6 S at 2.33 to 2.68 Å.", "Formation energy, not settled: 3.14 eV with the Fermi level in mid-gap (0.52 eV at the valence-band top and 3.82 eV at the conduction-band bottom), under the conditions of growth that favour the defect most, with a chemical potential, counted from the element at 0 K, of 0.00 eV for Mo, in equilibrium with elemental Mo. Under the conditions that favour it least, it costs 2.90 eV more.", "At a charge of +2 the defect can capture a hole from the valence-band top, which frees 0.92 eV. Its luminescence isn't settled, since its levels aren't, so these numbers are only for information. The atoms then move, by 1.5 amu^½ Å in mass-weighted distance, and give 0.13 eV to phonons, so the emission peaks at 0.79 eV. By the forces that set off that motion, the phonons' mean energy is 33 meV, and so the Huang–Rhys factor is 4.0. That makes the band 0.15 eV wide at half its height in the cold, and 0.20 eV at 300 K. The two states' parabolas cross 1.2 eV up, which is the classical barrier to capture without light. Any error in HSE06's gap passes into these energies.", "At a charge of +4, +2, +1, 0, −1 and −2 at least one starting structure didn't settle, or rearranged the whole cell, and is left out. Where Mo has a partly filled d or f shell, its levels are less sure, since r²SCAN misplaces such a shell.", "These further numbers aren't settled. States at a charge of +4, +2, +1, 0, −1 and −2 aren't counted, since the whole cell rearranged. If they are counted, then by r²SCAN+rVV10's own states, at +4, +3, +2, +1, 0, −1 and −2, (+4/+2) lies 0.23 eV above the valence-band top, (+2/0) lies 0.71 eV below the conduction-band bottom, (0/−1) lies 0.30 eV below the conduction-band bottom, (−1/−2) lies 0.03 eV below the conduction-band bottom and the uncounted state at a charge of +1 misses being stable by 0.03 eV. A carrier in a wide orbital is counted from its band edge there, and moves with it from r²SCAN to HSE06. The energy of so spread an electron depends on the cell. At its one k-point, the perfect crystal's lowest empty level lies 0.30 eV above the conduction-band bottom. The energy of so spread a hole depends on the cell. At its one k-point, the perfect crystal's highest filled level lies 0.24 eV below the valence-band top. A rearranged cell's energy may include the 0.21 eV that the perfect supercell gains too. The formation energy in mid-gap is then 1.99 eV, under the conditions of growth that favour the defect most.", "The remaining notes are on the crystal's structure and ground state.", "The crystal lies 24 meV per atom above another structure of this formula, a measured one (COD 1531960) in space group P6_3/mmc too but with its atoms arranged differently."]}, "run_times": {"this_property": ["Our DFT code, r²SCAN single point, 2 runs (6 atoms): 5 s (98 k-points) and 6 s (432 k-points) on 4 vCPUs (AMD EPYC).", "Our DFT code, r²SCAN single point with band energies, 4 runs (6 atoms): from 4 s (98 k-points, bands at 16 k-points) to 6 s (98 k-points, bands at 67 k-points) on 4 vCPUs (AMD EPYC), summing to 20 s.", "Our DFT code, HSE06 single point with band energies (6 atoms, 162 k-points, bands at 1 k-point): 23 s on 16 vCPUs (AMD EPYC).", "Our DFT code, r²SCAN DFPT Γ-point phonons, permittivity and Born charges with their ground state (6 atoms, 162 k-points, further k-points of its own for the field's response): 35 s on 4 vCPUs (AMD EPYC).", "pydefect, finite-size charge corrections, 23 runs: 2 to 3 s each on 4 vCPUs, summing to 52 s.", "Its runs, timed or not, include those on the perfect crystal, and any on an element, but not those behind its hull of competing phases."]}}